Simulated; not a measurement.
{"formula": "YCuZrS4", "space_group": "Imma", "property": "refractive index and optical absorption", "method": {"name": "r²SCAN by independent particles, moved to HSE06's gap, without excitons, local fields, phonons or spin–orbit coupling", "program": "dft"}, "notes": ["Optical spectrum by independent particles, in the DFT code with r²SCAN, without excitons, local fields, phonons or spin–orbit coupling. Every transition is moved up by 0.67 eV, which makes the least direct gap 0.81 eV, as in HSE06. That is also its band gap.", "The remaining notes are on the crystal's structure and ground state.", "r²SCAN puts Cu's and Ag's filled d levels too high, so such a compound's gap is typically 0.6 to 1.1 eV too narrow, and can close."], "caution": "Some of these results are doubtful; see the notes after them.", "values": {"refractive_index_at_589_nm": null, "onset_of_direct_absorption_at_1_per_μm_eV": null}, "structure": {"cell": {"a": 7.468, "b": 7.609, "c": 10.706}, "sites": [["Y", "4a", 0, 0, 0], ["Cu", "4e", 0, 0.25, 0.6218], ["Zr", "4c", 0.25, 0.25, 0.25], ["S", "8h", 0, 0.0113, 0.2548], ["S", "8i", 0.2446, 0.25, 0.4891]], "relaxed_in": "r²SCAN", "starting_structure": "a calculated one from the Alexandria database"}, "ground_state": {"method": "r²SCAN", "program": "dft", "energy_above_hull_meV_per_atom": 8, "magnetic_order": "none"}, "notes_on_the_results": {"notes": ["The unshifted direct gap is under 0.15 eV. The dipoles grow as one over that gap, and a shift doesn't shrink them, so the absorption near the edge can be far too high. So none of the figures in these notes is given as a value.", "The transition across r²SCAN's least direct gap, at Γ, is weak: its Kane energy 2|p|²/m is 0.12 eV, as a mean over polarisations (0.36 along a, 0.00 along b and 0.00 along c). The first one at that point whose mean Kane energy is 1 eV or more lies 1.72 eV higher.", "Averaged over polarisations, absorption reaches 1 per μm (10⁴ cm⁻¹) at 0.93 eV, which is 0.12 eV above the band gap of 0.81 eV, and 10 per μm at 2.20 eV. At 589 nm (2.10 eV) it is 9.3 per μm.", "Some polarisation reaches 1 per μm at 0.83 eV, and at 0.98 eV all of them do, a spread of 0.15 eV. By axis, it is first reached at 0.83 eV along a, 0.98 eV along b and 0.92 eV along c. In between, the strongest absorption falls back to 1.4 per μm, at 0.92 eV.", "Up to 8 eV, the mean ε₂ has peaks of 10 at 3.1 eV and 6.3 at 5.6 eV.", "With the ions held, the mean permittivity is 8.83 in the static limit, for a long-wave index of 2.97 and a birefringence of 0.099. At 589 nm the mean refractive index is 3.27 (3.22 along a, 3.19 along b and 3.42 along c), with a birefringence of 0.228. That photon's energy lies above the direct gap, so the index there is the real part of a complex one, and can change fast with the wavelength. The mean index rises by 0.4259 from 656 to 486 nm, for an Abbe number of 5.3, which doesn't count, since the crystal absorbs at or near those wavelengths.", "Sunlight (AM1.5G) offers 53.6 mA/cm² above the band gap of 0.81 eV, of which a film 500 nm thick on a mirror, with no reflection at its front, absorbs 50.7. With only the radiative loss of a perfect absorber with that gap, the film's efficiency would be 24.7%.", "The shift exceeds the gap that it corrects, so the strength of the absorption near the edge is uncertain."], "on_the_method": {"known_error": "Our tests don't cover a spectrum that fails its checks."}}, "run_times": {"this_property": ["HSE06 single point with band energies, 2 runs (14 atoms, 48 k-points): 28 s (bands at 1 k-point) and 29 s (bands at 4 k-points) on 16 vCPUs (AMD EPYC).", "HSE06 single point (14 atoms, 48 k-points): 60 s on 16 vCPUs (AMD EPYC).", "r²SCAN single point with independent-particle optics, 2 runs (14 atoms, 5×5×5 k-mesh): 36 s (1 k-point for the optics, 38 empty bands) and 19 min (78 empty bands) on 4 vCPUs (AMD EPYC).", "Together these used 1.8 vCPU-hours."]}}